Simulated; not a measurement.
{"formula": "BaMg5Ag2", "space_group": "Immm", "property": "orbital make-up of the electronic states", "method": {"name": "r²SCAN, with Löwdin's projections of the states", "program": "our DFT code", "known_error": "In our tests on 61 crystals, our DFT code and VASP agreed within 0.05 eV on a centre and 1 point on a share nine times in ten, but another choice of orbitals often changes a share by 10 to 60% of itself, and typically moves a centre by 0.1 eV, or by 0.3 for an early metal's d and 0.7 for a metal's p."}, "notes": ["Our DFT code projects the states on free atoms' orbitals, made orthogonal by Löwdin's method, and our own script averages over energy, so counts and shares are approximate.", "A shell's centre is the mean energy of the middle 80% of its filled states, over all its element's atoms, and its marks are the means around their 10% and 90% points. Its count includes its share of the bonds, so a formally empty shell has one too.", "Energies are from the Fermi level, and states are counted down to −12 eV, or −17 for Ba 5p. A shell may have gaps between its marks, so its centre is a mean and needn't be a level. Weight in a distant band can pull a mark far out, and the centre too.", "Densities of states are of both spins, and are converged to about 5%, except beside narrow peaks and in dips. Those at the Fermi level are averaged over about 0.1 eV, so beside a steep edge they take in its tail.", "The empty d shell of Ba is projected on for the shares, and not for the counts.", "The d shell of Ba is wide enough to take in part of the neighbours' states, so its weight at the Fermi level can be too high.", "These states are calculated without spin–orbit coupling, which would split Ba 5p."], "caution": "Some of these results are doubtful; see the notes after them.", "structure": {"cell": {"a": 4.48, "b": 8.414, "c": 10.876}, "sites": [["Ba", "2a", 0, 0, 0], ["Mg", "2d", 0.5, 0, 0.5], ["Mg", "8l", 0, 0.1846, 0.341], ["Ag", "4j", 0.5, 0, 0.2513]], "relaxed_in": "r²SCAN", "starting_structure": "a calculated one from the Alexandria database"}, "values": {"filled_shells": {"Ba 5p": {"electrons_per_atom": 6.0, "centre_eV": -13.91, "lower_mark_eV": -14.0, "upper_mark_eV": -13.8}, "Ag 4d": {"electrons_per_atom": 9.9, "centre_eV": -5.31, "lower_mark_eV": -5.5, "upper_mark_eV": -5.1}}, "states_at_the_fermi_level_per_eV_per_atom": 0.62, "mean_states_per_eV_per_atom_in_ranges_from_the_fermi_level": {"−1.5 to 0 eV": 0.44, "−0.3 to 0 eV": 0.57, "0 to 0.3 eV": 0.57, "0 to 1.5 eV": 0.44}, "shares_at_the_fermi_level_percent": {"Ba 5d": 29, "Ag 4d": 1, "the rest": 70}, "states_at_the_fermi_level_per_eV_per_atom_of_its_element": {"Ba 5d": 1.44, "Ag 4d": 0.028}}, "ground_state": {"method": "r²SCAN", "program": "our DFT code", "energy_above_hull_meV_per_atom": 25, "magnetic_order": "none"}, "notes_on_the_results": {"notes": ["Within 1.5 eV of the Fermi level the density of states, per eV and atom and averaged over about 0.1 eV, is highest (0.62) at the Fermi level. Within 1.5 eV of the Fermi level it is lowest (0.31) at +1.10 eV.", "The rest of the states lies in shells that aren't named, such as most elements' outer s, or in no orbital, as between the atoms. At the Fermi level it is so large that the named shells are a poor description. Most metals' empty p shells aren't projected on, so their neighbours' counts and shares take in part of that weight."]}, "run_times": {"this_property": ["Our DFT code, r²SCAN single point with density of states, 2 runs (8 atoms, 9×9×9 k-mesh, 17×17×17 k-mesh for the density of states): 45 to 49 s each on 16 vCPUs (AMD EPYC).", "Of these, the runs added for the analysis of the shells (methods run: r²SCAN) used 13 vCPU-minutes.", "Of these, the runs added for the analysis of the Fermi level (methods run: r²SCAN) used 12 vCPU-minutes.", "A calculation may also rest on runs that weren't added for it."]}}